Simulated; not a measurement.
{"material": "amorphous Nb₀.₇Al₀.₃O₂.₂ on GaP", "family": "amorphous insulators on silicon, germanium and other cubic channels", "design": {"channel": "GaP", "host": "Nb", "guest": "Al", "share": 0.3, "nitrogen": 0}, "what": "one periodic stack of amorphous Nb₀.₇Al₀.₃O₂.₂ and GaP(001), with two interfaces", "formula": "Al12Ga48Nb28O100P40", "method": "A stack is periodic, with two abrupt interfaces on GaP(001), and has no native oxide, interlayer, hydrogen or fixed charge. Both of the channel's faces end in Ga. The insulator has just enough extra anions to take the electrons of the faces' cut bonds. The insulator was melted and quenched between the faces by the learned potential PET-MAD, with every mass set to 25 u, under restraints that keep the channel whole, its back bonds free of anions, the anions apart and the film unpolarised. Then r²SCAN relaxed it for up to about eight steps at one k-point, with the channel's inner planes held, and lined up the two sides by the potentials at their atoms. The insulator's edges are medians over 6 cells of the glass alone, which PET-MAD quenched and r²SCAN relaxed. They are from PBE0 with 1/ε∞ of exact exchange, in one snapshot of PET-MAD's zero-point and 300 K vibrations. The channel's edges are HSE06's at r²SCAN's lattice, with the valence edge raised as spin–orbit coupling raises r²SCAN's. The code is our DFT code, but for the channel's lattice and spin–orbit shift and the glass's ε∞, which are VASP's.", "check_against_measurements": {"summary": "This method failed its check, against internal photoemission from one group on 12 channels and photoemission from seven groups on silicon. Between channels, a change in the insulator's conduction edge over the channel's valence edge was 0.68 eV off (root mean square), where 0.5 was allowed and predicting no change gives 0.70. A change of insulator was 0.69 eV off for electrons, against 0.64, and 0.87 for holes, against 0.92. Without silica, both were about twice as far off as predicting no change. Against internal photoemission, the conduction edges of insulators other than silica lay 0.5 eV too low on silicon, on average, and 0.5 eV too high on germanium. Barriers for holes were 0.7 eV too high on average, and Al₂O₃'s and HfO₂'s on silicon 0.9 to 2.3 eV too high. Nine of the alloy channels weren't compared, SiGe among them. The channel's gap, which the barrier for electrons subtracts, is unchecked, as are the density, the permittivity and the bonds.", "properties": {}}, "caveats": ["The potential feels no long-range field, and it sets where the ions near the interface end up, and so the interface's dipole. Melting eight pairs again in r²SCAN moved their mean barriers by up to 0.7 eV, and the standard errors leave that out.", "A stack has a gap if r²SCAN gives it over 0.3 eV at its one k-point. The others are averaged in, and the mean is unsound if they are the majority.", "By our own rule, a cell is partly crystallised if its cations' strongest Bragg peak is over half a perfect crystal's. Glassy ones have 0.15 to 0.4 of it, and some lie between.", "The hybrid's gaps of these glasses can miss those of real films by about 2 eV either way. Silica's is 9.9 eV against a measured 8.9 (Afanas'ev and Stesmans, 2000)."], "this_stack": {"electron_barrier_ev": 0.525, "hole_barrier_ev": 3.036, "r2scan_gap_at_one_k_point_ev": 1.757}, "mean_of_all_stacks": {"electron_barrier_ev": 0.518, "hole_barrier_ev": 3.042, "percent_with_a_gap": 100.0}, "partly_crystallised": false, "strongest_bragg_peak_of_the_cations": 0.274, "mean_atom_of_the_channel_faces": {"bonds_to_insulator_anions": 2.062, "bonds_to_insulator_cations": 0.25, "bonds_along_the_face": 0.0, "share_with_under_four_bonds": 0.062}, "largest_force_left_ev_angstrom": 0.15, "quench_ps": 13.8, "structure_from_learned_potential": {"lattice_angstrom": [[10.9, 0.0, 0.0], [0.0, 10.9, 0.0], [0.0, 0.0, 34.615]], "sites_fractional": [["Ga", 0.007, 0.011, 0.3856], ["Ga", 0.2316, 0.2255, 0.3977], ["Ga", 0.9928, 0.4952, 0.392], ["Ga", 0.284, 0.7625, 0.4008], ["Ga", 0.4866, 0.9961, 0.3886], ["Ga", 0.7712, 0.2658, 0.3946], ["Ga", 0.5118, 0.5154, 0.3919], ["Ga", 0.7115, 0.7406, 0.3993], ["P", 0.1331, 0.3759, 0.357], ["P", 0.3703, 0.1319, 0.3544], ["P", 0.1374, 0.8686, 0.357], ["P", 0.3747, 0.6294, 0.3543], ["P", 0.631, 0.377, 0.3555], ["P", 0.8772, 0.1358, 0.351], ["P", 0.6298, 0.881, 0.3532], ["P", 0.8716, 0.6375, 0.3593], ["Ga", 0.006, 0.2573, 0.3145], ["Ga", 0.2499, 0.9982, 0.3151], ["Ga", 0.003, 0.7515, 0.3171], ["Ga", 0.2532, 0.5023, 0.3159], ["Ga", 0.5049, 0.255, 0.3158], ["Ga", 0.7546, 0.0042, 0.3145], ["Ga", 0.5015, 0.7533, 0.3152], ["Ga", 0.7537, 0.5046, 0.3165], ["P", 0.125, 0.125, 0.2755], ["P", 0.375, 0.375, 0.2755], ["P", 0.125, 0.625, 0.2755], ["P", 0.375, 0.875, 0.2755], ["P", 0.625, 0.125, 0.2755], ["P", 0.875, 0.375, 0.2755], ["P", 0.625, 0.625, 0.2755], ["P", 0.875, 0.875, 0.2755], ["Ga", 0.0, 0.0, 0.2362], ["Ga", 0.25, 0.25, 0.2362], ["Ga", 0.0, 0.5, 0.2362], ["Ga", 0.25, 0.75, 0.2362], ["Ga", 0.5, 0.0, 0.2362], ["Ga", 0.75, 0.25, 0.2362], ["Ga", 0.5, 0.5, 0.2362], ["Ga", 0.75, 0.75, 0.2362], ["P", 0.125, 0.375, 0.1968], ["P", 0.375, 0.125, 0.1968], ["P", 0.125, 0.875, 0.1968], ["P", 0.375, 0.625, 0.1968], ["P", 0.625, 0.375, 0.1968], ["P", 0.875, 0.125, 0.1968], ["P", 0.625, 0.875, 0.1968], ["P", 0.875, 0.625, 0.1968], ["Ga", 0.0, 0.25, 0.1574], ["Ga", 0.25, 0.0, 0.1574], ["Ga", 0.0, 0.75, 0.1574], ["Ga", 0.25, 0.5, 0.1574], ["Ga", 0.5, 0.25, 0.1574], ["Ga", 0.75, 0.0, 0.1574], ["Ga", 0.5, 0.75, 0.1574], ["Ga", 0.75, 0.5, 0.1574], ["P", 0.125, 0.125, 0.1181], ["P", 0.375, 0.375, 0.1181], ["P", 0.125, 0.625, 0.1181], ["P", 0.375, 0.875, 0.1181], ["P", 0.625, 0.125, 0.1181], ["P", 0.875, 0.375, 0.1181], ["P", 0.625, 0.625, 0.1181], ["P", 0.875, 0.875, 0.1181], ["Ga", 0.005, 0.0011, 0.0779], ["Ga", 0.2555, 0.2421, 0.0788], ["Ga", 0.9938, 0.5014, 0.08], ["Ga", 0.2465, 0.7595, 0.0773], ["Ga", 0.4927, 0.0079, 0.0793], ["Ga", 0.7519, 0.2527, 0.0771], ["Ga", 0.5003, 0.4996, 0.0793], ["Ga", 0.7477, 0.7508, 0.0808], ["P", 0.1223, 0.3752, 0.0445], ["P", 0.3634, 0.1104, 0.0378], ["P", 0.1369, 0.8949, 0.0346], ["P", 0.3716, 0.6266, 0.0407], ["P", 0.6269, 0.3829, 0.0377], ["P", 0.8823, 0.1261, 0.0375], ["P", 0.6253, 0.8815, 0.0439], ["P", 0.8589, 0.6172, 0.0418], ["Ga", 0.027, 0.2438, 0.001], ["Ga", 0.1948, 0.0249, 0.9683], ["Ga", 0.9923, 0.7548, 0.0148], ["Ga", 0.2571, 0.4854, 0.0064], ["Ga", 0.4853, 0.2537, 0.0087], ["Ga", 0.7696, 0.9759, 0.0046], ["Ga", 0.5097, 0.7462, 0.0077], ["Ga", 0.7157, 0.5334, 0.9948], ["O", 0.9029, 0.9301, 0.7359], ["Al", 0.7997, 0.9635, 0.6165], ["O", 0.0525, 0.5126, 0.6913], ["O", 0.8967, 0.8335, 0.809], ["Al", 0.0927, 0.6585, 0.467], ["Nb", 0.6258, 0.1116, 0.9224], ["Nb", 0.1453, 0.1199, 0.4739], ["O", 0.1975, 0.1684, 0.5272], ["O", 0.5282, 0.6454, 0.7945], ["Nb", 0.2817, 0.8202, 0.5119], ["O", 0.9396, 0.2832, 0.9577], ["Nb", 0.1008, 0.607, 0.9356], ["O", 0.6391, 0.6676, 0.5412], ["O", 0.9414, 0.6646, 0.747], ["O", 0.3592, 0.6966, 0.5426], ["O", 0.8914, 0.3741, 0.4136], ["Al", 0.2911, 0.0942, 0.5632], ["O", 0.2355, 0.9643, 0.4783], ["O", 0.4571, 0.4806, 0.619], ["Nb", 0.9702, 0.4981, 0.7411], ["O", 0.5098, 0.1486, 0.8842], ["Nb", 0.2578, 0.7392, 0.7558], ["O", 0.2591, 0.6741, 0.9295], ["O", 0.2859, 0.2993, 0.5816], ["O", 0.2913, 0.1381, 0.8509], ["Al", 0.6068, 0.1493, 0.4664], ["Nb", 0.6158, 0.1438, 0.5567], ["Nb", 0.1016, 0.6815, 0.6581], ["O", 0.69, 0.0408, 0.5913], ["O", 0.7469, 0.223, 0.9074], ["O", 0.2939, 0.561, 0.7605], ["O", 0.7528, 0.0018, 0.9506], ["Nb", 0.9989, 0.4939, 0.8502], ["O", 0.5907, 0.2941, 0.5916], ["Nb", 0.817, 0.7872, 0.8529], ["O", 0.4828, 0.5207, 0.4952], ["O", 0.4638, 0.8031, 0.4908], ["O", 0.8802, 0.6265, 0.8542], ["O", 0.6527, 0.0725, 0.509], ["Nb", 0.8611, 0.3918, 0.5473], ["O", 0.1839, 0.4534, 0.9576], ["O", 0.311, 0.0369, 0.9291], ["O", 0.1447, 0.3697, 0.8498], ["O", 0.8283, 0.4118, 0.731], ["Nb", 0.9082, 0.8959, 0.9324], ["O", 0.5073, 0.2587, 0.4881], ["O", 0.6606, 0.799, 0.8334], ["O", 0.1286, 0.6162, 0.8726], ["Nb", 0.7941, 0.7124, 0.5561], ["Al", 0.0905, 0.6294, 0.5611], ["O", 0.2753, 0.2244, 0.4494], ["O", 0.0468, 0.5168, 0.4457], ["O", 0.5349, 0.0297, 0.4401], ["O", 0.7047, 0.7786, 0.7128], ["O", 0.1256, 0.8647, 0.6585], ["Nb", 0.7559, 0.7346, 0.664], ["Al", 0.7901, 0.2921, 0.6968], ["O", 0.4061, 0.4244, 0.423], ["Nb", 0.3985, 0.3854, 0.4756], ["O", 0.6073, 0.6249, 0.4171], ["Nb", 0.3799, 0.0181, 0.8798], ["O", 0.7452, 0.7719, 0.9122], ["O", 0.0422, 0.9892, 0.9463], ["O", 0.7598, 0.4772, 0.5873], ["O", 0.4781, 0.6923, 0.8914], ["Al", 0.2635, 0.3132, 0.9517], ["O", 0.8859, 0.3718, 0.863], ["O", 0.7539, 0.4629, 0.9477], ["O", 0.4016, 0.3649, 0.8093], ["O", 0.4505, 0.1086, 0.5609], ["O", 0.1141, 0.1056, 0.4144], ["O", 0.7231, 0.2047, 0.4392], ["O", 0.4047, 0.8286, 0.7549], ["O", 0.08, 0.3388, 0.739], ["O", 0.0101, 0.4923, 0.7967], ["O", 0.2332, 0.5866, 0.642], ["O", 0.2278, 0.3518, 0.6568], ["O", 0.1839, 0.5012, 0.5715], ["O", 0.2974, 0.8609, 0.876], ["O", 0.6772, 0.3499, 0.6658], ["O", 0.3532, 0.5178, 0.8586], ["O", 0.126, 0.8282, 0.7738], ["Nb", 0.8768, 0.8914, 0.4656], ["O", 0.2293, 0.7176, 0.4487], ["O", 0.5527, 0.9418, 0.9045], ["Nb", 0.7489, 0.9684, 0.7205], ["O", 0.4242, 0.8525, 0.4129], ["O", 0.8788, 0.933, 0.8798], ["O", 0.5603, 0.1751, 0.9661], ["O", 0.8733, 0.847, 0.9882], ["O", 0.0193, 0.3397, 0.5561], ["O", 0.1309, 0.7049, 0.5167], ["O", 0.3709, 0.3601, 0.9871], ["Al", 0.9543, 0.3837, 0.4605], ["O", 0.4605, 0.9423, 0.8271], ["Nb", 0.6283, 0.428, 0.6212], ["O", 0.7692, 0.2537, 0.5474], ["O", 0.0683, 0.7051, 0.6052], ["Nb", 0.1007, 0.0218, 0.6419], ["O", 0.1177, 0.132, 0.6839], ["O", 0.2158, 0.074, 0.6082], ["O", 0.9602, 0.7477, 0.4605], ["Nb", 0.536, 0.842, 0.794], ["O", 0.2751, 0.9302, 0.5506], ["O", 0.9893, 0.007, 0.4812], ["Al", 0.9695, 0.8131, 0.7652], ["O", 0.6165, 0.6561, 0.9754], ["O", 0.9296, 0.2906, 0.67], ["O", 0.6383, 0.9471, 0.7637], ["O", 0.3027, 0.7009, 0.8172], ["O", 0.755, 0.1398, 0.7132], ["O", 0.1705, 0.1947, 0.9733], ["O", 0.9287, 0.5997, 0.5506], ["Nb", 0.301, 0.3163, 0.8538], ["Nb", 0.854, 0.361, 0.9201], ["Nb", 0.3965, 0.5432, 0.8037], ["Nb", 0.0885, 0.3074, 0.6874], ["O", 0.4687, 0.8334, 0.9649], ["O", 0.8284, 0.8356, 0.5238], ["O", 0.747, 0.9326, 0.6638], ["O", 0.2523, 0.4044, 0.5032], ["O", 0.9893, 0.4859, 0.9138], ["O", 0.9461, 0.0238, 0.6192], ["O", 0.9186, 0.6968, 0.6681], ["O", 0.8533, 0.4353, 0.4959], ["O", 0.9932, 0.7474, 0.9267], ["O", 0.6972, 0.832, 0.4482], ["Nb", 0.2965, 0.6869, 0.8748], ["O", 0.0357, 0.2564, 0.4756], ["O", 0.0846, 0.6378, 0.9887], ["O", 0.3278, 0.3127, 0.9065], ["O", 0.7869, 0.801, 0.6051], ["O", 0.8861, 0.9332, 0.4138], ["Al", 0.1793, 0.3364, 0.5433], ["Nb", 0.5741, 0.7765, 0.9252], ["Al", 0.5366, 0.8692, 0.4516], ["O", 0.6643, 0.6056, 0.6476], ["Nb", 0.2909, 0.441, 0.614], ["Al", 0.4946, 0.6623, 0.5178], ["O", 0.2009, 0.7172, 0.7069]]}, "structure_after_r2scan": {"lattice_angstrom": [[10.9, 0.0, 0.0], [0.0, 10.9, 0.0], [0.0, 0.0, 34.615]], "sites_fractional": [["Ga", 0.0006, 0.0089, 0.3833], ["Ga", 0.2314, 0.2264, 0.3969], ["Ga", 0.9876, 0.4864, 0.3921], ["Ga", 0.2784, 0.7578, 0.3997], ["Ga", 0.4829, 0.9904, 0.3865], ["Ga", 0.7698, 0.2588, 0.3946], ["Ga", 0.5035, 0.5044, 0.3924], ["Ga", 0.7048, 0.7289, 0.3971], ["P", 0.1306, 0.374, 0.3565], ["P", 0.3674, 0.1293, 0.3535], ["P", 0.1343, 0.8669, 0.3568], ["P", 0.3711, 0.6234, 0.3543], ["P", 0.6295, 0.3728, 0.3559], ["P", 0.8723, 0.1337, 0.3494], ["P", 0.6275, 0.8759, 0.3522], ["P", 0.8686, 0.6311, 0.3594], ["Ga", 0.0043, 0.2556, 0.3141], ["Ga", 0.2478, 0.9963, 0.3147], ["Ga", 0.0003, 0.7487, 0.317], ["Ga", 0.2504, 0.4997, 0.3152], ["Ga", 0.5031, 0.2526, 0.3155], ["Ga", 0.751, 0.0004, 0.3136], ["Ga", 0.4977, 0.7491, 0.3151], ["Ga", 0.7509, 0.5008, 0.3163], ["P", 0.125, 0.125, 0.2755], ["P", 0.375, 0.375, 0.2755], ["P", 0.125, 0.625, 0.2755], ["P", 0.375, 0.875, 0.2755], ["P", 0.625, 0.125, 0.2755], ["P", 0.875, 0.375, 0.2755], ["P", 0.625, 0.625, 0.2755], ["P", 0.875, 0.875, 0.2755], ["Ga", 0.0, 0.0, 0.2362], ["Ga", 0.25, 0.25, 0.2362], ["Ga", 0.0, 0.5, 0.2362], ["Ga", 0.25, 0.75, 0.2362], ["Ga", 0.5, 0.0, 0.2362], ["Ga", 0.75, 0.25, 0.2362], ["Ga", 0.5, 0.5, 0.2362], ["Ga", 0.75, 0.75, 0.2362], ["P", 0.125, 0.375, 0.1968], ["P", 0.375, 0.125, 0.1968], ["P", 0.125, 0.875, 0.1968], ["P", 0.375, 0.625, 0.1968], ["P", 0.625, 0.375, 0.1968], ["P", 0.875, 0.125, 0.1968], ["P", 0.625, 0.875, 0.1968], ["P", 0.875, 0.625, 0.1968], ["Ga", 0.0, 0.25, 0.1574], ["Ga", 0.25, 0.0, 0.1574], ["Ga", 0.0, 0.75, 0.1574], ["Ga", 0.25, 0.5, 0.1574], ["Ga", 0.5, 0.25, 0.1574], ["Ga", 0.75, 0.0, 0.1574], ["Ga", 0.5, 0.75, 0.1574], ["Ga", 0.75, 0.5, 0.1574], ["P", 0.125, 0.125, 0.1181], ["P", 0.375, 0.375, 0.1181], ["P", 0.125, 0.625, 0.1181], ["P", 0.375, 0.875, 0.1181], ["P", 0.625, 0.125, 0.1181], ["P", 0.875, 0.375, 0.1181], ["P", 0.625, 0.625, 0.1181], ["P", 0.875, 0.875, 0.1181], ["Ga", 0.0046, 0.0007, 0.0772], ["Ga", 0.2556, 0.2414, 0.0788], ["Ga", 0.9948, 0.5006, 0.0798], ["Ga", 0.2472, 0.7579, 0.0768], ["Ga", 0.4941, 0.0067, 0.0791], ["Ga", 0.752, 0.2513, 0.0768], ["Ga", 0.5014, 0.4978, 0.0789], ["Ga", 0.7477, 0.7507, 0.0805], ["P", 0.1215, 0.3727, 0.0434], ["P", 0.3622, 0.1076, 0.0377], ["P", 0.1355, 0.8925, 0.0326], ["P", 0.3714, 0.6233, 0.0397], ["P", 0.6269, 0.38, 0.0364], ["P", 0.8799, 0.1224, 0.0358], ["P", 0.626, 0.88, 0.0423], ["P", 0.8582, 0.6156, 0.0412], ["Ga", 0.0259, 0.2391, 0.0001], ["Ga", 0.1885, 0.0158, 0.9668], ["Ga", 0.9885, 0.7534, 0.0131], ["Ga", 0.2607, 0.4785, 0.0052], ["Ga", 0.4843, 0.2487, 0.0075], ["Ga", 0.7692, 0.9711, 0.001], ["Ga", 0.5098, 0.7433, 0.0066], ["Ga", 0.7168, 0.5311, 0.9938], ["O", 0.888, 0.902, 0.7323], ["Al", 0.7834, 0.9441, 0.6146], ["O", 0.0266, 0.486, 0.6868], ["O", 0.8815, 0.8119, 0.8052], ["Al", 0.0846, 0.6521, 0.4653], ["Nb", 0.6205, 0.1051, 0.9208], ["Nb", 0.143, 0.0921, 0.4695], ["O", 0.1822, 0.129, 0.5235], ["O", 0.5382, 0.6097, 0.7871], ["Nb", 0.2775, 0.7993, 0.5091], ["O", 0.9404, 0.2742, 0.9554], ["Nb", 0.0989, 0.5992, 0.9332], ["O", 0.6335, 0.6501, 0.5355], ["O", 0.9263, 0.6396, 0.7424], ["O", 0.3557, 0.6765, 0.5377], ["O", 0.8965, 0.3584, 0.414], ["Al", 0.2778, 0.082, 0.563], ["O", 0.2343, 0.9496, 0.4721], ["O", 0.43, 0.4481, 0.6129], ["Nb", 0.9487, 0.4708, 0.7376], ["O", 0.5032, 0.1402, 0.8825], ["Nb", 0.2511, 0.7134, 0.7522], ["O", 0.2579, 0.6609, 0.9262], ["O", 0.2528, 0.2674, 0.574], ["O", 0.2864, 0.1257, 0.8493], ["Al", 0.6053, 0.1346, 0.4654], ["Nb", 0.6028, 0.1246, 0.5533], ["Nb", 0.0847, 0.6517, 0.6561], ["O", 0.6782, 0.0252, 0.5887], ["O", 0.7378, 0.2223, 0.9071], ["O", 0.2819, 0.5408, 0.7638], ["O", 0.7476, 0.9939, 0.947], ["Nb", 0.9946, 0.481, 0.847], ["O", 0.5758, 0.2747, 0.5869], ["Nb", 0.8043, 0.7713, 0.8501], ["O", 0.4764, 0.5034, 0.4896], ["O", 0.4589, 0.7871, 0.4869], ["O", 0.8749, 0.6123, 0.8521], ["O", 0.6456, 0.0472, 0.5063], ["Nb", 0.8462, 0.3725, 0.5457], ["O", 0.181, 0.4476, 0.9569], ["O", 0.3039, 0.0237, 0.9268], ["O", 0.1442, 0.3601, 0.8454], ["O", 0.806, 0.3853, 0.7274], ["Nb", 0.9064, 0.8861, 0.9282], ["O", 0.5067, 0.2407, 0.4889], ["O", 0.6454, 0.7755, 0.8313], ["O", 0.1303, 0.6089, 0.8659], ["Nb", 0.7844, 0.7011, 0.5519], ["Al", 0.0749, 0.6193, 0.5593], ["O", 0.2749, 0.207, 0.4481], ["O", 0.0429, 0.509, 0.4454], ["O", 0.5302, 0.0213, 0.4378], ["O", 0.6895, 0.7524, 0.7088], ["O", 0.1085, 0.8367, 0.6601], ["Nb", 0.736, 0.7113, 0.6593], ["Al", 0.7645, 0.2646, 0.6936], ["O", 0.3984, 0.4012, 0.4203], ["Nb", 0.3935, 0.3622, 0.4739], ["O", 0.598, 0.6183, 0.4163], ["Nb", 0.3757, 0.0058, 0.8783], ["O", 0.7381, 0.7593, 0.9095], ["O", 0.0396, 0.981, 0.9415], ["O", 0.7423, 0.4522, 0.5851], ["O", 0.4737, 0.6807, 0.8905], ["Al", 0.2591, 0.3062, 0.9508], ["O", 0.8845, 0.3591, 0.8613], ["O", 0.761, 0.4612, 0.9469], ["O", 0.4058, 0.3441, 0.8085], ["O", 0.4381, 0.0874, 0.5587], ["O", 0.1014, 0.1108, 0.4125], ["O", 0.7215, 0.1929, 0.4386], ["O", 0.395, 0.8068, 0.7494], ["O", 0.0574, 0.3157, 0.7343], ["O", 0.9914, 0.4713, 0.7934], ["O", 0.209, 0.5537, 0.6398], ["O", 0.1879, 0.3215, 0.6474], ["O", 0.1732, 0.496, 0.5676], ["O", 0.2889, 0.8494, 0.8731], ["O", 0.6519, 0.3264, 0.6625], ["O", 0.3521, 0.505, 0.8554], ["O", 0.1147, 0.7918, 0.7718], ["Nb", 0.8673, 0.8831, 0.4616], ["O", 0.2233, 0.7107, 0.448], ["O", 0.545, 0.9329, 0.902], ["Nb", 0.731, 0.9386, 0.7187], ["O", 0.4196, 0.8462, 0.4101], ["O", 0.8661, 0.9194, 0.8758], ["O", 0.554, 0.1649, 0.9646], ["O", 0.8721, 0.8414, 0.9841], ["O", 0.0037, 0.3234, 0.5573], ["O", 0.1193, 0.694, 0.515], ["O", 0.37, 0.3539, 0.9851], ["Al", 0.9575, 0.3726, 0.4614], ["O", 0.4526, 0.9317, 0.8245], ["Nb", 0.6055, 0.4073, 0.6181], ["O", 0.7556, 0.2337, 0.5428], ["O", 0.0552, 0.6922, 0.6035], ["Nb", 0.0861, 0.9908, 0.6404], ["O", 0.0944, 0.1059, 0.681], ["O", 0.2045, 0.0383, 0.6068], ["O", 0.9553, 0.7426, 0.4556], ["Nb", 0.513, 0.8145, 0.7937], ["O", 0.2691, 0.9129, 0.5457], ["O", 0.9826, 0.0022, 0.4766], ["Al", 0.9562, 0.7859, 0.7618], ["O", 0.6152, 0.6518, 0.9741], ["O", 0.9021, 0.2622, 0.6657], ["O", 0.6224, 0.9123, 0.7615], ["O", 0.3433, 0.7008, 0.8148], ["O", 0.734, 0.1112, 0.7105], ["O", 0.1678, 0.1862, 0.972], ["O", 0.9155, 0.586, 0.5487], ["Nb", 0.2984, 0.3025, 0.8522], ["Nb", 0.8533, 0.354, 0.9188], ["Nb", 0.4052, 0.5205, 0.8016], ["Nb", 0.0611, 0.2811, 0.6824], ["O", 0.4636, 0.8256, 0.9632], ["O", 0.8249, 0.8229, 0.5199], ["O", 0.7293, 0.908, 0.661], ["O", 0.2544, 0.3798, 0.5034], ["O", 0.9936, 0.4753, 0.9101], ["O", 0.9335, 0.9957, 0.6169], ["O", 0.8966, 0.6672, 0.6623], ["O", 0.8471, 0.4212, 0.4946], ["O", 0.9905, 0.7391, 0.9205], ["O", 0.6925, 0.8242, 0.4457], ["Nb", 0.295, 0.6768, 0.8713], ["O", 0.0509, 0.2626, 0.483], ["O", 0.0739, 0.6382, 0.9842], ["O", 0.3185, 0.3022, 0.905], ["O", 0.7694, 0.7836, 0.6011], ["O", 0.8783, 0.9291, 0.4106], ["Al", 0.1435, 0.2915, 0.53], ["Nb", 0.569, 0.7677, 0.9239], ["Al", 0.531, 0.861, 0.4491], ["O", 0.6391, 0.5855, 0.6419], ["Nb", 0.2625, 0.4115, 0.6054], ["Al", 0.4906, 0.6444, 0.5118], ["O", 0.1931, 0.683, 0.7043]]}, "definitions": "The barrier for holes is the channel's valence edge less the insulator's, and that for electrons is the insulator's conduction edge less the channel's. By our own rule, the glass's valence edge passes over one filled level for every 20 anions, which in oxides usually puts it 0.2 to 0.7 eV under the highest, and with nitrogen can put it further. Its conduction edge passes over up to as many empty levels that are spread over fewer than ten atoms.", "run_times": ["r²SCAN and HSE06 on the channel's crystal in our DFT code (8 atoms): 15 s on 16 vCPUs (AMD EPYC).", "melt, quench and vibrations of the glass with PET-MAD, 6 runs (96 atoms): 1,932 to 2,363 s each on 4 vCPUs (AMD EPYC).", "r²SCAN relaxation of the glass in our DFT code, 6 runs (96 atoms): 235 to 810 s each on 16 vCPUs (AMD EPYC, Intel Xeon).", "levels of the glass in our DFT code, once with HSE06 and twice with dielectric-dependent PBE0, 6 runs (96 atoms): 204 to 432 s each on 16 vCPUs (AMD EPYC, Intel Xeon).", "melt and quench of the insulator on the channel with PET-MAD, 10 runs (228 atoms): 553 to 1,357 s each on 16 vCPUs (AMD EPYC, Intel Xeon).", "r²SCAN relaxation of the stack in our DFT code, 10 runs (228 atoms): 189 to 453 s each on 16 vCPUs (AMD EPYC, Intel Xeon)."]}